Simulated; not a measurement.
{"material": "amorphous Ge₁₅As₉Se₆₉S₇", "family": "selector and phase-change alloys", "design": {"base": "Se", "second": "Ge", "second_percent": 15, "third": "As", "third_percent": 9, "fourth": "S", "fourth_percent": 7}, "nominal_atomic_percent": {"As": 9.0, "Ge": 15.0, "S": 7.0, "Se": 69.0}, "method": "One cell of this glass, which learned potentials quenched from the melt and DFT then relaxed. One cell's values scatter about the glass's. The melts were cooled under a load, which was chosen to bring six trial glasses near their measured densities. So fast a quench leaves more disorder than a real glass has, and the composition may really crystallise or unmix. VASP then calculated the cells in r²SCAN+rVV10 at one k-point, without spin. A cell counts as relaxed if no force is over 0.15 eV/Å. A learned potential proposes how the ions follow a strain or a field, and directions in which it slides are pinned. That can leave one cell's modulus a fifth too high. The moduli are Voigt's averages, an upper bound. Neighbours are counted within 0.4 Å of the sum of their covalent radii but not across four-membered rings, and their means are over the atoms. The mean bond length averages each kind of bond's median. The formation energy is from the elements' crystals and molecules, whose runs had their own cutoff and k-meshes, with no correction. The electrons' responses are plain r²SCAN's. The spectrum is of independent electrons on a finer mesh, with the empty bands raised by HSE06's shift. Tauc's line is fitted where α is 100,000 to 400,000 per cm. The index is at 1550 nm, from that spectrum alone. The index leaves out the defects' absorption, below the Tauc gap or under 0.25 eV in r²SCAN. A nearly gapless cell's index can be a fifth from the others'.", "check_against_measurements": {"summary": "Against measurements on chalcogenide films and glasses, this method's mean error, and its root-mean-square error in a change, were: density 3% low and 4% (32 cases, and 1 with no value); Young's modulus 14% low and 20% (32 cases); index 7% high and 11% (18 cases); dielectric constant κ 4% high and 24% (8 cases, and 2 with no value); Tauc gap 22% low and 29% (27 cases). Over amorphous materials of all sorts, they were 1% high and 2% for 50 bond lengths, and 1% high and 13% for 53 coordination numbers. Between like materials the Tauc gap did no better than predicting no change. There were too few cases to judge dielectric constant κ. No formation energy or thermal conductivity was compared.", "properties": {"density": {"bar": "met", "least_change_taken_as_resolved": "10%"}, "Young's modulus": {"bar": "missed, with an error in a change of 20%, against a bar of 13% and 44% for predicting no change", "least_change_taken_as_resolved": "22%"}, "refractive index": {"bar": "missed, with an error in a change of 11%, against a bar of 3.5% and 22% for predicting no change", "least_change_taken_as_resolved": "13%"}, "mean bond length": {"bar": "missed, with an error in a change of 2.7% among films, against a bar of 2% and 22% for predicting no change", "least_change_taken_as_resolved": "4%"}, "mean coordination number": {"bar": "missed, with an error in a change of 13% (15% among films), against a bar of 10% and 69% for predicting no change", "least_change_taken_as_resolved": "17%"}}, "failed": {"Tauc gap, between like materials": "an error in a change of 29%, against a bar of 9% and 24% for predicting no change"}}, "atoms_in_the_cell": {"As": 10, "Ge": 15, "S": 7, "Se": 70}, "density_g_per_cm3": 4.071, "youngs_modulus_gpa": 13.012, "mean_coordination": 2.392, "mean_bond_length_angstrom": 2.368, "formation_energy_ev_per_atom": -0.076, "bulk_modulus_gpa": 10.943, "shear_modulus_gpa": 4.998, "failures": [], "structure_from_the_learned_potential": {"cubic_cell_side_angstrom": 14.551, "positions_angstrom": {"As": [[1.709, 13.946, 2.412], [5.21, 11.351, 5.444], [10.472, 9.766, 12.867], [10.112, 4.393, 2.52], [6.714, 8.149, 7.154], [1.484, 9.602, 13.046], [4.771, 8.447, 14.196], [7.035, 0.015, 1.365], [6.661, 1.397, 10.564], [13.646, 1.666, 13.605]], "Ge": [[12.274, 14.448, 8.578], [12.985, 8.07, 11.534], [0.928, 8.84, 5.648], [14.216, 10.99, 2.762], [13.362, 8.383, 8.192], [7.286, 6.029, 0.8], [10.031, 8.683, 6.334], [4.097, 11.813, 13.377], [2.814, 2.23, 14.292], [10.026, 6.602, 13.223], [8.881, 0.084, 8.053], [13.812, 2.086, 10.172], [9.887, 12.872, 1.355], [2.678, 4.494, 5.086], [5.756, 13.019, 8.259]], "S": [[4.841, 4.523, 4.531], [2.157, 6.267, 3.771], [1.467, 11.804, 1.741], [12.425, 6.992, 9.659], [14.2, 13.352, 8.856], [6.214, 1.849, 0.389], [12.295, 10.184, 11.554]], "Se": [[8.866, 7.658, 8.091], [3.25, 8.295, 5.876], [4.338, 2.021, 1.586], [1.334, 2.639, 4.35], [12.479, 1.76, 7.054], [0.094, 8.781, 3.418], [9.253, 7.366, 0.785], [12.585, 10.435, 1.077], [9.159, 4.413, 12.895], [6.087, 5.795, 9.99], [5.694, 9.349, 8.999], [4.797, 0.099, 9.704], [7.358, 11.101, 13.407], [12.029, 12.561, 0.314], [4.099, 6.62, 10.935], [9.27, 8.098, 11.59], [3.403, 10.259, 11.711], [11.898, 0.8, 10.728], [0.792, 7.949, 11.416], [11.344, 5.335, 5.636], [0.666, 2.215, 0.805], [7.236, 2.935, 8.766], [10.58, 2.275, 1.411], [14.013, 14.453, 3.117], [4.867, 10.631, 0.751], [8.788, 10.767, 1.539], [7.692, 4.467, 2.517], [2.803, 4.726, 11.326], [2.452, 7.987, 0.014], [2.117, 4.864, 7.387], [3.826, 12.11, 7.258], [6.939, 5.148, 13.145], [3.088, 0.688, 12.517], [12.41, 6.714, 13.389], [10.69, 7.286, 4.493], [8.391, 14.324, 10.353], [0.912, 0.608, 9.17], [5.739, 2.624, 5.338], [9.256, 11.601, 11.982], [3.906, 1.712, 6.431], [9.74, 13.753, 3.602], [5.368, 7.17, 1.615], [7.111, 14.091, 6.591], [9.923, 3.617, 4.791], [1.292, 5.192, 2.039], [2.262, 13.35, 13.675], [8.363, 1.062, 3.205], [13.459, 12.543, 4.383], [13.883, 3.749, 4.633], [11.854, 9.922, 7.213], [4.751, 13.202, 3.933], [9.402, 2.375, 7.964], [8.877, 14.386, 14.395], [14.444, 3.339, 12.052], [13.62, 5.115, 2.63], [10.272, 10.362, 3.403], [3.765, 9.895, 4.223], [10.627, 13.09, 7.631], [6.071, 13.014, 12.846], [11.836, 3.184, 14.133], [0.555, 10.882, 6.789], [2.557, 13.708, 4.631], [13.04, 3.562, 8.472], [8.852, 10.491, 5.325], [3.493, 3.084, 8.28], [3.457, 4.401, 13.607], [5.652, 6.066, 7.694], [7.045, 11.233, 9.28], [0.657, 9.737, 8.902], [14.286, 6.973, 6.539]]}}, "structure_relaxed_by_dft": {"cubic_cell_side_angstrom": 14.575, "positions_angstrom": {"As": [[1.73, 13.953, 2.368], [5.181, 11.345, 5.432], [10.496, 9.802, 12.907], [10.163, 4.397, 2.555], [6.654, 8.121, 7.135], [1.481, 9.594, 13.065], [4.784, 8.446, 14.21], [7.033, 0.068, 1.472], [6.718, 1.28, 10.611], [13.689, 1.663, 13.662]], "Ge": [[12.311, 14.515, 8.518], [13.002, 8.062, 11.574], [0.861, 8.843, 5.654], [14.238, 11.05, 2.785], [13.338, 8.356, 8.217], [7.324, 5.992, 0.802], [10.022, 8.646, 6.331], [4.138, 11.841, 13.383], [2.831, 2.222, 14.414], [10.039, 6.605, 13.208], [8.9, 0.081, 7.942], [13.858, 2.088, 10.181], [9.871, 12.899, 1.348], [2.681, 4.57, 5.037], [5.775, 13.02, 8.264]], "S": [[4.865, 4.611, 4.527], [2.139, 6.372, 3.75], [1.482, 11.794, 1.725], [12.481, 6.925, 9.719], [14.26, 13.442, 8.769], [6.184, 1.903, 0.512], [12.331, 10.19, 11.596]], "Se": [[8.807, 7.604, 8.046], [3.181, 8.311, 5.957], [4.318, 2.054, 1.718], [1.42, 2.666, 4.292], [12.569, 1.809, 7.032], [0.035, 8.818, 3.42], [9.276, 7.338, 0.766], [12.61, 10.494, 1.097], [9.206, 4.408, 12.851], [6.083, 5.825, 10.02], [5.698, 9.345, 9.012], [4.804, 0.071, 9.711], [7.386, 11.124, 13.458], [12.002, 12.595, 0.272], [4.117, 6.63, 11.049], [9.296, 8.14, 11.601], [3.428, 10.233, 11.76], [11.955, 0.772, 10.713], [0.786, 7.937, 11.448], [11.412, 5.331, 5.681], [0.65, 2.3, 0.844], [7.197, 2.827, 8.756], [10.533, 2.29, 1.398], [14.053, 14.505, 3.022], [4.898, 10.645, 0.736], [8.839, 10.765, 1.56], [7.736, 4.479, 2.571], [2.853, 4.721, 11.46], [2.467, 7.994, 0.036], [2.083, 4.878, 7.34], [3.827, 12.109, 7.278], [6.961, 5.075, 13.189], [3.206, 0.745, 12.593], [12.42, 6.742, 13.449], [10.805, 7.286, 4.519], [8.417, 14.238, 10.248], [0.923, 0.698, 9.03], [5.779, 2.699, 5.337], [9.279, 11.637, 12.004], [3.956, 1.763, 6.433], [9.665, 13.691, 3.62], [5.386, 7.138, 1.589], [7.075, 14.114, 6.549], [9.934, 3.659, 4.847], [1.269, 5.307, 2.012], [2.293, 13.386, 13.568], [8.424, 1.09, 3.255], [13.55, 12.646, 4.399], [13.983, 3.761, 4.631], [11.766, 9.892, 7.345], [4.729, 13.208, 3.911], [9.395, 2.391, 8.03], [8.816, 14.406, 14.434], [14.495, 3.322, 12.088], [13.629, 5.152, 2.657], [10.316, 10.426, 3.441], [3.695, 9.877, 4.266], [10.685, 13.15, 7.51], [6.089, 13.036, 12.801], [11.852, 3.155, 14.149], [0.472, 10.883, 6.789], [2.553, 13.709, 4.616], [13.046, 3.588, 8.525], [8.85, 10.473, 5.342], [3.58, 3.176, 8.264], [3.537, 4.384, 13.741], [5.579, 6.048, 7.744], [7.029, 11.233, 9.326], [0.592, 9.752, 8.906], [14.27, 6.952, 6.55]]}}, "run_times": ["melt and quench on a learned NEP in LAMMPS, and an anneal on PET-MAD-S 1.6, 6 runs (98 to 102 atoms): 680 to 751 s each on 4 vCPUs (Intel Xeon).", "r²SCAN+rVV10 relaxation in VASP, 6 runs (98 to 102 atoms): 417 to 1,526 s each on 16 vCPUs (AMD EPYC).", "r²SCAN response to a field in VASP, 3 runs (98 to 102 atoms): 2,212 to 2,568 s each on 16 vCPUs (AMD EPYC).", "r²SCAN+rVV10 force constants in VASP, 3 runs (98 to 102 atoms): 590 to 783 s each on 16 vCPUs (AMD EPYC, Intel Xeon).", "r²SCAN+rVV10 elastic constants in VASP, 6 runs (98 to 102 atoms): 839 to 1,521 s each on 16 vCPUs (AMD EPYC, Intel Xeon).", "HSE06 levels in VASP, 4 runs (98 to 102 atoms): 233 to 1,281 s each on 16 vCPUs (AMD EPYC, Intel Xeon).", "r²SCAN optical spectrum in VASP, 4 runs (98 to 102 atoms): 783 to 1,015 s each on 16 vCPUs (AMD EPYC, Intel Xeon).", "r²SCAN response to a field in VASP, with no result: 101 s on 16 vCPUs (Intel Xeon)."]}